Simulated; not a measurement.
{"formula": "Sr3P4", "space_group": "Fdd2", "property": "relaxed structure and formation energy", "method": {"name": "r²SCAN+rVV10", "program": "dft", "known_error": "On compounds with a large volume per atom in our tests, it missed measured formation enthalpies by 0.06 eV per atom and volumes by 1.7% on average. Its competing phases and elements may have used any of our builds. Put on one zero, their energies agreed within 0.13 meV per atom in nine of ten, but about one magnetic run in fifty ended in another state."}, "notes": ["A learned potential took the relaxation's first steps, and DFT finished it. No distortion of lower symmetry was looked for, except any that an order of spins or orbitals brings, so the crystal may be unstable against one.", "The hull is built from a list of measured and predicted phases of these elements, in the same method. Most of those were relaxed by a learned potential and then loosely by DFT, which in a few left the potential's cell as it was.", "A label such as Sr1 counts that element's sites, in the structure's order.", "The formation energy is relative to fcc Sr (ferromagnetic in r²SCAN+rVV10, unlike the real metal; the moments lower that metal by about 8 meV per Sr atom) and black P (measured enthalpies usually start from red P or else from white P, which lies higher)."], "caution": "Some of these results are doubtful; see the notes after them.", "structure": {"cell": {"a": 14.26, "b": 17.33, "c": 5.833}, "sites": [["Sr", "8a", 0, 0, 0], ["Sr", "16b", 0.0022, 0.1684, 0.5048], ["P", "16b", 0.0808, 0.4988, 1.002], ["P", "16b", 0.0915, 0.1726, 0.9948]], "relaxed_in": "r²SCAN+rVV10", "before_relaxation": {"source": "a measured one from the Crystallography Open Database", "space_group": "Fdd2", "cell": {"a": 14.3, "b": 17.372, "c": 5.839}, "sites": [["Sr", "8a", 0, 0, 0], ["Sr", "16b", 0.0027, 0.168, 0.5037], ["P", "16b", 0.0812, 0.4995, 0.9959], ["P", "16b", 0.092, 0.1731, 0.9888]]}}, "values": {"formation_energy_eV_per_atom": -1.16, "energy_above_hull_meV_per_atom": 0, "cohesive_energy_eV_per_atom": 4.02, "band_gap_eV": 1.08, "gap_is_direct": false, "least_direct_gap_eV": 1.25, "density_g_per_cm3": 3.56, "volume_Å3_per_atom": 25.74, "magnetic_order": "none", "dimensions_of_bonding": 3, "is_polar": true, "nearest_neighbours_Å": {"P–P": 2.23, "Sr–P": 3.02}, "neighbours": {"Sr1": "8 P at 3.02 to 3.26 Å", "Sr2": "8 P at 3.06 to 3.24 Å", "P1": "2 P at 2.23 and 2.30 Å (120° apart) and 6 Sr at 3.11 to 3.19 Å", "P2": "1 P at 2.23 Å and 6 Sr at 3.02 to 3.26 Å"}, "lowest_mixture_of_other_formulas": [{"formula": "Sr5P8", "space_group": "C2/m", "share_of_atoms": 0.619, "formation_energy_eV_per_atom": -1.066, "structure_is_by_analogy": true}, {"formula": "SrP", "space_group": "P-62m", "share_of_atoms": 0.381, "formation_energy_eV_per_atom": -1.258, "structure_is_from": "the Materials Project"}], "energy_above_that_mixture_meV_per_atom": -21}, "measured": ["Measured at an unlisted temperature: a = 14.300 Å, b = 17.372 Å and c = 5.839 Å (Zeitschrift für anorganische und allgemeine Chemie 510, 61, 1984; COD 1537249). The relaxed volume is 0.6% smaller. In the measured cell, the relaxed fractional coordinates put every atom within 0.03 Å of its measured place.", "Measured: volume 25.90 Å³/atom (diffraction)."], "notes_on_the_results": {"notes": ["Through its 8 P, Sr1 shares faces with 6 Sr, edges with 6 Sr, and corners with 8 Sr. Through its 8 P, Sr2 shares faces with 7 Sr, edges with 5 Sr, and corners with 8 Sr.", "No other structure of this formula was found to lie lower.", "The relaxed crystal is itself among the listed phases, one from the Materials Project, and the Materials Project or the COD lists a sample in its space group.", "No moments survive from a start with parallel spins.", "The band gap is indirect, from a point near k = (0, 0, 0.47) to Γ. The least direct gap lies at Γ. Here k is in the reciprocal axes of the conventional cell.", "At its size, the gap in r²SCAN+rVV10 is typically 20 to 40% too narrow, by our tests, and can be under half the real one."]}, "run_times": {"relaxation_and_ground_state": ["r²SCAN+rVV10 single point (14 atoms, 24 k-points, spin-polarised): 20 s on 4 vCPUs (AMD EPYC).", "r²SCAN+rVV10 single point (14 atoms, 160 k-points): 12 s on 16 vCPUs (AMD EPYC).", "r²SCAN+rVV10 relaxation (14 atoms, 24 k-points, 5 steps): 15 s on 4 vCPUs (AMD EPYC).", "r²SCAN+rVV10 single point with band energies, 2 runs (14 atoms, 24 k-points): 10 s (bands at 30 k-points) and 12 s (bands at 45 k-points) on 16 vCPUs (AMD EPYC).", "r²SCAN+rVV10 single point with band energies (14 atoms, 24 k-points, bands at 15 k-points): 17 s on 4 vCPUs (AMD EPYC).", "Together these used 13 vCPU-minutes."]}}